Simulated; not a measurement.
{"formula": "La8CuAu2", "space_group": "C2/m", "property": "optical response and colour of a metal", "method": {"name": "r²SCAN", "program": "dft", "known_error": "In our tests on 21 metals, its reflectance near 633 nm missed the measured one by 4 percentage points in the median, but by 19 to 28 in copper, TiN and AuAl₂, and in an earlier test by 38 in VN."}, "notes": ["The spectrum is that of independent particles, without local fields or spin–orbit coupling. The free electrons' damping isn't calculated, but taken as 0.1 eV. The transitions between bands are smeared by 0.1 eV, and their lifetimes, which would smooth peaks and dips, are left out.", "A reflectance is a flat surface's at normal incidence, and the colour is that of its mirror reflection in daylight. They and ε are means over polarisations. The film is free-standing and has that mean ε, and the sunlight is AM1.5G. The sphere is far smaller than the wavelength, and a value for a range is a mean over photon energy.", "r²SCAN misplaces the f levels of La, so the transitions from or to them are unreliable.", "The lowest plasmon is taken as the first energy at which ε₁ rises through zero with an ε₂ under 2, or under 5 if that zero is sharp. The strongest peak of energy loss can lie far higher. Over 8 eV ε₁ often grazes zero, so the plasmon can be many eV wide, and another zero could have counted. Its energy hasn't been tested against measurement."], "values": {"unscreened_plasma_energy_of_free_electrons_eV": 2.48, "least_unscreened_plasma_energy_over_polarisations_eV": 2.24, "polarisation_of_plasmon_and_onset": "in the direction in which the crystal conducts best", "lowest_plasmon_eV": 10.87, "interband_onset_eV": null, "reflectance_percent": {"450 nm": 63, "550 nm": 67, "633 nm": 68, "650 nm": 68}, "permittivity_at_633_nm": {"ε1": -13, "ε2": 23}, "interband_ε2": {"0.5 eV": 105, "0.75 eV": 64, "1 eV": 47, "1.25 eV": 40, "1.5 eV": 32, "2 eV": 22, "3 eV": 8.1, "5 eV": 5.0}, "plasmonic_quality_−ε1/ε2_at_633_nm": 0.55, "colour_CIELAB": {"L*": 86, "a*": -1, "b*": 3, "C*": 4}, "sunlight_absorbed_by_an_opaque_piece_percent": 33, "daylight_through_a_10_nm_film_percent": 22, "width_of_hyperbolic_range_eV": 0.0, "absorption_of_a_small_sphere_in_water_um2_per_um3": {"400 to 700 nm": 19, "700 to 1350 nm": 3.9}, "mean_interband_ε2_from_800_to_2500_nm": 53}, "structure": {"cell": {"a": 19.172, "b": 5.242, "c": 7.075, "beta": 108.98}, "sites": [["La", "4i", 0.0867, 0, 0.4656], ["La", "4i", 0.1691, 0, 0.0064], ["La", "4i", 0.2994, 0, 0.6595], ["La", "4i", 0.4796, 0, 0.211], ["Cu", "2a", 0, 0, 0], ["Au", "4i", 0.3289, 0, 0.2593]], "relaxed_in": "r²SCAN", "starting_structure": "a calculated one from the Alexandria database"}, "ground_state": {"method": "r²SCAN", "program": "dft", "energy_above_hull_meV_per_atom": 15, "magnetic_order": "none"}, "notes_on_the_results": {"notes": ["The free electrons' plasma energy is 2.48 eV (2.7 at 11° from c, 2.5 along b and 2.2 at 30° from a). The plasmon is given for light polarised in the direction in which the crystal conducts best. With the transitions between bands, the lowest plasmon lies at 10.87 eV, where that polarisation's ε₁ rises through zero and ε₂, with the free electrons' part, is 0.81.", "For light polarised in the direction in which the crystal conducts best, the ε₂ of the transitions between bands is already over 1 at 0.3 eV, the lowest energy that is looked at, so no onset is given. A clear window, in which it stays under 1 just above the plasmon, is looked for only where the plasmon lies under 5 eV.", "At 633 nm, depending on the polarisation, the reflectance runs from 67 to 70%, a contrast of 3 points.", "The absorption of a small sphere of it in water has no strong, clear peak between 0.5 and 5 eV, but rises to 95 μm² per μm³ by 5 eV. The sphere's plasmon needs ε₁ near −3.5 and a small ε₂.", "From 0.3 eV, the lowest energy that is looked at, to 0.38 eV, ε₁ is negative for one polarisation and positive for another. But to count as hyperbolic it has to be larger in size than ε₂ in both, and no such range is 0.05 eV wide. Within that stretch it comes nearest at 0.30 eV, where ε is −37 + 186i at 5° from c and 24 + 206i nearly perpendicular to the bc plane."]}, "run_times": {"this_property": ["r²SCAN single point with independent-particle optics (11 atoms, 200 k-points, 100-point k-mesh for the optics, 261 bands, k·p interpolation between the k-points): 1.8 min on 16 vCPUs (AMD EPYC)."]}}